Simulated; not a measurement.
{"formula": "Y2CSe", "space_group": "R-3m", "property": "lattice thermal conductivity", "of": {"temperature_K": 300}, "method": {"name": "the phonons' Boltzmann equation with three-phonon, four-phonon and isotope scattering but none by electrons, and wave-like tunnelling between branches, on forces from r²SCAN", "program": "The DFT code, phono3py 4.13 and FourPhonon 1.3, with our own scripts for the force constants", "known_error": "In our test of r²SCAN near 300 K on 44 crystals that are bonded in three dimensions, it lay typically 13% above single crystals' measured values and 50% above polycrystals', and one in ten was off by a factor of 2. None of those was a metal or a magnet, or held hydrogen."}, "notes": ["The crystal is taken as perfectly ordered, and any mixing of its elements on one kind of site, as in a solid solution, would usually lower the conductivity, and greatly if their masses differ widely.", "The conductivity is a mean over directions, for the perfect lattice as it is at 0 K, whether or not that survives to this temperature.", "The force constants were fitted to the forces in 108 randomly displaced supercells, without the long-range forces of Born charges, which need a gap.", "In r²SCAN the crystal has no gap, or one of under 0.1 eV. Heat that electrons carry, which is most of a good metal's, is left out, and so is their scattering of phonons. In our test, InAs, InSb and black phosphorus, whose calculated gaps are under 0.1 eV, came within 13% of their measured conductivities. Cu, TiC and θ-TaN came within 15% of the lattice's part in published calculations that have that scattering, but W was 4 times as high. Al was about 2 to 3.5 times as high as published even without it. TiN, HfN, TaC and NbC, which were checked for their high values, were 4 to 9 times as high as published lattice parts.", "The strongest bonds set the cubic forces' share, which says little of a loosely held atom.", "The carriers' medians are weighted by the heat that each mode carries, and that of the free path needn't be the product of the other two. These medians follow whichever modes still carry the heat, so more scattering can raise them.", "Branches are counted from the lowest at each wavevector.", "The phonons' mesh has 3,969 wavevectors, and a listed mode's share of the heat is that of all its equivalent wavevectors together. The modes nearest Γ also stand for the longer waves that the mesh misses, so their shares, and those of the lowest frequencies, depend on the mesh.", "Tunnelling between branches is in the conductivity, and is left out of the shares of the heat and of the medians.", "The grains' walls are taken to scatter every phonon. The values by axis within one grain include tunnelling.", "The heat capacity and the diffusivity too are the vibrations' alone.", "The supercells' electrons are smeared by 0.2 eV, which weakens any anomaly that comes from the Fermi surface.", "Wavevectors q are in the reciprocal axes of the conventional cell."], "caution": "The crystal's structure or ground state is in some doubt; see the notes after the results.", "structure": {"cell": {"a": 3.77, "c": 19.7}, "sites": [["Y", "6c", 0, 0, 0.2658], ["C", "3a", 0, 0, 0], ["Se", "3b", 0, 0, 0.5]], "relaxed_in": "r²SCAN", "starting_structure": "a calculated one from the Alexandria database"}, "values": {"conductivity_W_per_m_K": 9.6, "conductivity_by_axis_W_per_m_K": {"a": 9.5, "b": 9.5, "c": 9.8}, "isotopically_pure_conductivity_W_per_m_K": 10, "conductivity_in_100_nm_grains_W_per_m_K": 6.9, "conductivity_by_axis_within_one_100_nm_grain_W_per_m_K": {"a": 7.0, "b": 7.0, "c": 6.5}, "frequency_below_which_heat_is_carried_in_100_nm_grains_cm-1": {"50%": 112, "90%": 181}, "percent_of_heat_by_the_lowest_three_branches_in_100_nm_grains": 61, "lattice_thermal_diffusivity_mm2_per_s": 5.2, "isochoric_heat_capacity_MJ_per_m3_K": 1.84, "heat_carriers": {"median_free_path_nm": 23, "median_speed_km_per_s": 2.8, "median_lifetime_ps": 9.1, "percent_of_heat_capacity_that_carries_half_the_heat": 3.9}, "frequency_below_which_heat_is_carried_cm-1": {"50%": 97, "90%": 169}, "percent_of_heat_by_frequency_cm-1": {"0 to 25": 3, "25 to 50": 19, "50 to 75": 15, "75 to 100": 16, "100 to 125": 14, "125 to 150": 14, "150 to 175": 10, "175 to 200": 3, "200 to 225": 1, "225 to 250": 1, "over 250": 5}, "percent_of_heat_by_branch": {"1": 24, "2": 20, "3": 25, "4": 9, "5": 8, "6": 4, "7 to 12": 10}, "modes_that_carry_the_most_heat": [{"branch": 3, "at": "q = (1/21, 0, 0)", "equivalent_wavevectors": 6, "frequency_cm-1": 29, "speed_km_per_s": 5.9, "lifetime_ps": 58, "percent_of_heat": 2.8}, {"branch": 3, "at": "q = (0, 0, 1/3)", "equivalent_wavevectors": 2, "frequency_cm-1": 34, "speed_km_per_s": 5.9, "lifetime_ps": 97, "percent_of_heat": 2.1}, {"branch": 1, "at": "q = (0, 1/21, 1/3)", "equivalent_wavevectors": 6, "frequency_cm-1": 26, "speed_km_per_s": 3.5, "lifetime_ps": 120, "percent_of_heat": 1.9}, {"branch": 2, "at": "q = (1/21, 0, 1/3)", "equivalent_wavevectors": 6, "frequency_cm-1": 26, "speed_km_per_s": 3.6, "lifetime_ps": 84, "percent_of_heat": 1.5}, {"branch": 1, "at": "q = (1/21, 0, 0)", "equivalent_wavevectors": 6, "frequency_cm-1": 17, "speed_km_per_s": 3.5, "lifetime_ps": 76, "percent_of_heat": 1.3}, {"branch": 3, "at": "q = (0, 1/21, 1/3)", "equivalent_wavevectors": 6, "frequency_cm-1": 44, "speed_km_per_s": 5.7, "lifetime_ps": 27, "percent_of_heat": 1.2}, {"branch": 3, "at": "q = (1/21, 1/21, 0)", "equivalent_wavevectors": 6, "frequency_cm-1": 50, "speed_km_per_s": 5.7, "lifetime_ps": 24, "percent_of_heat": 0.8}, {"branch": 3, "at": "q = (1/21, 0, 1/3)", "equivalent_wavevectors": 6, "frequency_cm-1": 46, "speed_km_per_s": 5.9, "lifetime_ps": 16, "percent_of_heat": 0.8}], "heat_capacity_weighted_anharmonic_linewidth_percent_of_frequency": 1.6, "cubic_forces_at_classical_thermal_displacements_percent_of_harmonic": 13, "four_phonon_percent_of_heat_carrying_phonons_scattering": 7, "tunnelling_percent_of_conductivity": 1}, "ground_state": {"method": "r²SCAN", "program": "dft", "energy_above_hull_meV_per_atom": 0, "magnetic_order": "none"}, "notes_on_the_results": {"notes": ["The conductivity would be 10% higher without four-phonon scattering, and 3% lower in the relaxation-time approximation.", "Our own correction for the longest sound waves, which phono3py's mesh samples poorly, gives 6% of the conductivity.", "By the fitted force constants, the lowest optical mode at Γ is 133 cm⁻¹, moving the atoms mostly perpendicular to c, with 100% of its kinetic energy on Y; and the lowest mode of the waves that double the cell, at q = (0, 0, 3/2), is 73 cm⁻¹, moving the atoms mostly perpendicular to c, with 97% of its kinetic energy on Y. A mode can be low because its atoms are heavy, so these shares needn't show which atom is held most loosely.", "A separate calculation of its harmonic spectrum, by frozen waves, found no imaginary mode at its own wavevectors.", "The remaining notes are on the crystal's structure and ground state.", "In r²SCAN, a gap as narrow as this crystal's is often half the real one, or less."]}, "run_times": {"this_property": ["Drawing of randomly displaced supercells: 1 s on 4 vCPUs (AMD EPYC).", "r²SCAN single point, 110 runs: from 8 s (16 atoms, 4×4×4 k-mesh) to 47 s (32 atoms, 90 k-points) on 16 vCPUs (AMD EPYC), summing to 33 min.", "r²SCAN single point, 2 runs (16 atoms, 49 k-points): 27 to 30 s each on 4 vCPUs (AMD EPYC).", "phono3py and FourPhonon, phonon Boltzmann transport with three-phonon scattering and randomly sampled four-phonon processes, after a fit of force constants to given forces (4 atoms, 3,969 three-phonon q-points): 3.5 min on 16 vCPUs (AMD EPYC).", "Together these used 9.7 vCPU-hours."]}}